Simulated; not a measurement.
{"formula": "Rb2ZrMo3O12", "space_group": "C2/c", "property": "surface energy and band edges", "of": {"face": "(1 1 0)", "termination": "O (out of RbMoO), with 2 O at 0.94 Å, RbMo (out of RbMoO) at 1.44 Å and RbO at 2.05 Å beneath it as cut"}, "method": {"name": "r²SCAN on a slab, with HSE06 for the band edges that are marked so", "program": "dft", "known_error": "In our tests on ten faces, ionisation energies were on average 0.4 eV off in HSE06 and 0.8 in r²SCAN, and up to 1.1 and 1.7 too low (MgO), and seven faces' affinities 0.3 and 0.4 eV off on average, and up to 0.9 and 1.2; the surface energy is untested."}, "notes": ["The band edges are the crystal's own, and leave out the face's states in the gap.", "The cut isn't flat, but goes round some atoms.", "The cut breaks 15.5 Rb–O (3.03 to 3.28 Å) bonds per nm², for the two new faces together.", "The slab is bare and stoichiometric. A learned potential (PET-OMat) chose its cut and starting positions, from which r²SCAN relaxed it, with its middle held. A reconstruction may have been missed.", "The remaining notes are on the crystal's structure and ground state.", "In a wide-gap oxide of Ti, V, Nb, Ta, Mo or W, the gap in r²SCAN is typically 0 to 15% below the measured edge of absorption, by our tests."], "structure": {"cell": {"a": 18.729, "b": 6.856, "c": 10.695, "beta": 105.46}, "sites": [["Rb", "8f", 0.166, 0.4519, 0.0571], ["Zr", "4a", 0, 0, 0], ["Mo", "4e", 0, 0.6083, 0.25], ["Mo", "8f", 0.1368, 0.1038, 0.3271], ["O", "8f", 0.0202, 0.2435, 0.8955], ["O", "8f", 0.0759, 0.4639, 0.2538], ["O", "8f", 0.078, 0.1592, 0.4342], ["O", "8f", 0.0858, 0.0824, 0.1568], ["O", "8f", 0.1754, 0.1215, 0.8746], ["O", "8f", 0.211, 0.2607, 0.3475]], "relaxed_in": "r²SCAN", "starting_structure": "a calculated one from the Materials Cloud three-dimensional crystals database, as copied in the data set Massive Atomic Diversity", "slab": {"atoms": 108, "thickness_A": 19.2, "surface_cell": {"a": 9.97, "b": 10.7, "gamma": 104.5}}}, "values": {"surface_energy_J_per_m2": 0.18, "ionisation_energy_eV": 8.01, "electron_affinity_eV": 3.99, "ionisation_energy_hse06_eV": 8.81, "electron_affinity_hse06_eV": 3.74, "gap_at_face_eV": 3.9, "filled_surface_states_above_valence_top_eV": 0.12, "tensile_surface_stress_averaged_over_directions_N_per_m": 0.0, "outer_atoms_move_out_from_slab_middle_A": {"O": 0.12}}, "ground_state": {"method": "r²SCAN", "program": "dft", "energy_above_hull_meV_per_atom": 4, "magnetic_order": "none"}, "run_times": {"this_property": ["The learned potential PET-OMat, first guess at the structure, which DFT may not use (36 atoms): 14 s on 4 vCPUs (AMD EPYC).", "The learned potential PET-OMat, screening and relaxations of candidate slabs, 4 runs: from 3.9 min (at most 128 atoms, 1 face) to 13 min (at most 128 atoms, 14 faces) on 16 vCPUs, summing to 30 min.", "r²SCAN relaxation in a fixed cell, 5 runs (cell with vacuum): from 26 s (72 atoms, 6 k-points, 5 steps) to 1.7 min (108 atoms, 6 k-points, 6 steps) on 16 vCPUs, summing to 4.5 min.", "r²SCAN single point, 9 runs: from 13 s (36 atoms, 24 k-points) to 2.0 min (108 atoms, 6 k-points, cell with vacuum) on 16 vCPUs (Intel Xeon), summing to 8.4 min.", "r²SCAN single point (36 atoms, 18 k-points): 32 s on 4 vCPUs (Intel Xeon).", "r²SCAN single point with band energies, 2 runs (108 atoms, 6 k-points, bands at 14 k-points, cell with vacuum): 44 s to 5.1 min each on 16 vCPUs.", "r²SCAN single point with band energies, 2 runs (36 atoms, bands at 1 k-point): 13 s (9 k-points) and 30 s (15 k-points) on 4 vCPUs (Intel Xeon).", "HSE06 single point with band energies (36 atoms, 9 k-points, bands at 3 k-points): 60 s on 16 vCPUs (Intel Xeon).", "HSE06 single point, 2 runs (72 atoms, 4 k-points, cell with vacuum): 96 s to 3.8 min each on 16 vCPUs.", "Together these used 15 vCPU-hours.", "These runs were for 3 cuts of its faces together."]}}